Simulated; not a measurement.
{"material": "amorphous Al₀.₉Ta₀.₁O₁.₆ on GaN", "family": "amorphous insulators on GaN and silicon carbide", "design": {"channel": "GaN", "host": "Al", "guest": "Ta", "share": 0.1, "nitrogen": 0}, "what": "one periodic stack of amorphous Al₀.₉Ta₀.₁O₁.₆ and GaN(0001), with two interfaces", "formula": "Al43Ga120Ta5H18N120O86", "method": "Quenched from the melt with the learned potential PET-MAD, and partly relaxed in r²SCAN with the channel's inner planes held. The barriers use this stack's line-up, HSE06 edges for the channel, and dielectric-dependent PBE0 edges for the vibrating glass. The channel is two mirrored halves, whose backs are capped with hydrogen and face each other across a gap.", "check_against_measurements": {"summary": "Barriers for holes were compared with 18 photoemission values from three groups, mostly of simple oxides on GaN. A change of insulator within one group's values was 0.63 eV off, against 1.03 eV for predicting no change, but among the metal oxides alone it was hardly better than predicting no change. Barriers for electrons failed the same check (1.6 eV off, no better than no change), and oxynitrides, the interface's own dipole and the other properties are unchecked.", "properties": {"barrier for holes": {"bar": "missed, with an error in a change of 0.63 eV, where 0.5 was allowed and predicting no change gives 1.03", "least_change_taken_as_resolved": "0.65 eV"}}, "failed": {"barrier for electrons": "an error in a change of 1.63 eV, against a bar of 0.50 and 1.60 for predicting no change"}}, "known_limit": "Against 12 measured cases on GaN and SiC, ten of this method's conduction edges were within about 0.8 eV, as often high as low. MgO's was about 3 eV too low, and that of an oxide of Al and Ti 1.5 eV too high. So a change in the barrier for electrons between insulators was no better than predicting none.", "caveats": ["By our own rule, a cell is partly crystallised if its cations' strongest Bragg peak is over half a perfect crystal's. Glassy ones have 0.15 to 0.4 of it, and some lie between.", "The hybrid's gaps of these glasses can miss those of real films by about 2 eV either way. Silica's is 9.9 eV against a measured 8.9 (Afanas'ev and Stesmans, 2000), and MgO's barriers on GaN are 2.3 eV for holes and 0.1 for electrons, against a measured 1.2 and 2.8 (Supardan and colleagues, 2019)."], "against_photoemission": "This very pair wasn't compared. In the check's Al₂O₃ on GaN, the insulator's conduction edge over the channel's valence edge is 0.13 eV above the median of 3 series of measurements (whose values span 0.8 eV), and the barrier for holes is within 0.1 eV of the median of 2 series of measurements (whose values span 0.8 eV). This design may miss by another amount.", "quench_ps": 13.8, "partly_crystallised": false, "strongest_bragg_peak_of_the_cations": 0.219, "barriers_ev": {"electrons": 2.815, "holes": 1.184}, "r2scan_gap_at_one_k_point_ev": 1.224, "largest_force_left_ev_angstrom": 0.148, "structure_from_learned_potential": {"lattice_angstrom": [[9.567, 5.524, 0.0], [-9.567, 5.524, 0.0], [0.0, 0.0, 45.717]], "sites_fractional": [["Ga", 0.008, 0.507, 0.6153], ["Ga", 0.1689, 0.8391, 0.6129], ["Ga", 0.0077, 0.0055, 0.6122], ["Ga", 0.1632, 0.337, 0.6127], ["Ga", 0.3397, 0.6759, 0.6121], ["Ga", 0.3339, 0.1741, 0.6101], ["Ga", 0.4999, 0.5035, 0.6097], ["Ga", 0.6768, 0.8448, 0.6126], ["Ga", 0.5066, 0.01, 0.6122], ["Ga", 0.6646, 0.3345, 0.6159], ["Ga", 0.8308, 0.6657, 0.6143], ["Ga", 0.8409, 0.1739, 0.6146], ["N", 0.1716, 0.6748, 0.5994], ["N", 0.3364, 0.0055, 0.5996], ["N", 0.1674, 0.174, 0.5974], ["N", 0.3322, 0.5057, 0.5992], ["N", 0.5074, 0.8419, 0.5992], ["N", 0.5039, 0.3373, 0.5981], ["N", 0.6684, 0.6732, 0.5995], ["N", 0.8413, 0.0079, 0.5989], ["N", 0.6742, 0.1748, 0.6001], ["N", 0.8357, 0.5002, 0.6016], ["N", 0.9989, 0.8316, 0.5999], ["N", 0.0017, 0.3411, 0.5993], ["Ga", 0.1666, 0.6671, 0.5568], ["Ga", 0.3336, 0.0001, 0.5565], ["Ga", 0.1661, 0.1676, 0.5557], ["Ga", 0.3323, 0.5003, 0.5564], ["Ga", 0.5012, 0.8344, 0.5565], ["Ga", 0.5014, 0.3334, 0.556], ["Ga", 0.6678, 0.6683, 0.5565], ["Ga", 0.8345, 0.0016, 0.5567], ["Ga", 0.6687, 0.1687, 0.5572], ["Ga", 0.8337, 0.4994, 0.558], ["Ga", 0.9994, 0.8326, 0.5569], ["Ga", 0.9999, 0.3343, 0.5569], ["N", 0.0, 0.5, 0.5429], ["N", 0.1667, 0.8333, 0.5429], ["N", 0.0, 0.0, 0.5429], ["N", 0.1667, 0.3333, 0.5429], ["N", 0.3333, 0.6667, 0.5429], ["N", 0.3333, 0.1667, 0.5429], ["N", 0.5, 0.5, 0.5429], ["N", 0.6667, 0.8333, 0.5429], ["N", 0.5, 0.0, 0.5429], ["N", 0.6667, 0.3333, 0.5429], ["N", 0.8333, 0.6667, 0.5429], ["N", 0.8333, 0.1667, 0.5429], ["Ga", 0.0, 0.5, 0.5001], ["Ga", 0.1667, 0.8333, 0.5001], ["Ga", 0.0, 0.0, 0.5001], ["Ga", 0.1667, 0.3333, 0.5001], ["Ga", 0.3333, 0.6667, 0.5001], ["Ga", 0.3333, 0.1667, 0.5001], ["Ga", 0.5, 0.5, 0.5001], ["Ga", 0.6667, 0.8333, 0.5001], ["Ga", 0.5, 0.0, 0.5001], ["Ga", 0.6667, 0.3333, 0.5001], ["Ga", 0.8333, 0.6667, 0.5001], ["Ga", 0.8333, 0.1667, 0.5001], ["N", 0.1667, 0.6667, 0.4861], ["N", 0.3333, 1.0, 0.4861], ["N", 0.1667, 0.1667, 0.4861], ["N", 0.3333, 0.5, 0.4861], ["N", 0.5, 0.8333, 0.4861], ["N", 0.5, 0.3333, 0.4861], ["N", 0.6667, 0.6667, 0.4861], ["N", 0.8333, 1.0, 0.4861], ["N", 0.6667, 0.1667, 0.4861], ["N", 0.8333, 0.5, 0.4861], ["N", 0.0, 0.8333, 0.4861], ["N", 1.0, 0.3333, 0.4861], ["Ga", 0.1667, 0.6667, 0.4433], ["Ga", 0.3333, 1.0, 0.4433], ["Ga", 0.1667, 0.1667, 0.4433], ["Ga", 0.3333, 0.5, 0.4433], ["Ga", 0.5, 0.8333, 0.4433], ["Ga", 0.5, 0.3333, 0.4433], ["Ga", 0.6667, 0.6667, 0.4433], ["Ga", 0.8333, 1.0, 0.4433], ["Ga", 0.6667, 0.1667, 0.4433], ["Ga", 0.8333, 0.5, 0.4433], ["Ga", 0.0, 0.8333, 0.4433], ["Ga", 1.0, 0.3333, 0.4433], ["N", 0.0, 0.5, 0.4293], ["N", 0.1667, 0.8333, 0.4293], ["N", 0.0, 0.0, 0.4293], ["N", 0.1667, 0.3333, 0.4293], ["N", 0.3333, 0.6667, 0.4293], ["N", 0.3333, 0.1667, 0.4293], ["N", 0.5, 0.5, 0.4293], ["N", 0.6667, 0.8333, 0.4293], ["N", 0.5, 0.0, 0.4293], ["N", 0.6667, 0.3333, 0.4293], ["N", 0.8333, 0.6667, 0.4293], ["N", 0.8333, 0.1667, 0.4293], ["Ga", 0.0, 0.5, 0.3865], ["Ga", 0.1667, 0.8333, 0.3865], ["Ga", 0.0, 0.0, 0.3865], ["Ga", 0.1667, 0.3333, 0.3865], ["Ga", 0.3333, 0.6667, 0.3865], ["Ga", 0.3333, 0.1667, 0.3865], ["Ga", 0.5, 0.5, 0.3865], ["Ga", 0.6667, 0.8333, 0.3865], ["Ga", 0.5, 0.0, 0.3865], ["Ga", 0.6667, 0.3333, 0.3865], ["Ga", 0.8333, 0.6667, 0.3865], ["Ga", 0.8333, 0.1667, 0.3865], ["N", 0.1667, 0.6667, 0.3725], ["N", 0.3333, 1.0, 0.3725], ["N", 0.1667, 0.1667, 0.3725], ["N", 0.3333, 0.5, 0.3725], ["N", 0.5, 0.8333, 0.3725], ["N", 0.5, 0.3333, 0.3725], ["N", 0.6667, 0.6667, 0.3725], ["N", 0.8333, 1.0, 0.3725], ["N", 0.6667, 0.1667, 0.3725], ["N", 0.8333, 0.5, 0.3725], ["N", 0.0, 0.8333, 0.3725], ["N", 1.0, 0.3333, 0.3725], ["H", 0.3333, 1.0, 0.3502], ["H", 0.1667, 0.1667, 0.3502], ["H", 0.3333, 0.5, 0.3502], ["H", 0.5, 0.8333, 0.3502], ["H", 0.6667, 0.6667, 0.3502], ["H", 0.6667, 0.1667, 0.3502], ["H", 0.8333, 0.5, 0.3502], ["H", 0.0, 0.8333, 0.3502], ["H", 1.0, 0.3333, 0.3502], ["Ga", 0.0076, 0.5017, 0.0021], ["Ga", 0.1747, 0.8267, 0.9991], ["Ga", 1.0, 0.9947, 0.9997], ["Ga", 0.1598, 0.3253, 0.9968], ["Ga", 0.3371, 0.6603, 0.0015], ["Ga", 0.3332, 0.1654, 0.9976], ["Ga", 0.5024, 0.4951, 0.0038], ["Ga", 0.6667, 0.8278, 0.0001], ["Ga", 0.5048, 0.0022, 0.9998], ["Ga", 0.6699, 0.3306, 0.0008], ["Ga", 0.8378, 0.6635, 0.9999], ["Ga", 0.8359, 0.1681, 0.0008], ["N", 0.1739, 0.6654, 0.016], ["N", 0.3358, 0.0008, 0.0127], ["N", 0.1656, 0.1635, 0.0122], ["N", 0.3287, 0.4881, 0.0141], ["N", 0.5025, 0.8329, 0.0134], ["N", 0.5011, 0.3269, 0.0147], ["N", 0.67, 0.6648, 0.0154], ["N", 0.8331, 0.9971, 0.0132], ["N", 0.6685, 0.1648, 0.015], ["N", 0.8365, 0.497, 0.0139], ["N", 0.0089, 0.8329, 0.0135], ["N", 0.0029, 0.3314, 0.0148], ["Ga", 0.1676, 0.6672, 0.0576], ["Ga", 0.3334, 0.0004, 0.0559], ["Ga", 0.167, 0.167, 0.0558], ["Ga", 0.3313, 0.4975, 0.0568], ["Ga", 0.5005, 0.8336, 0.0566], ["Ga", 0.4998, 0.3314, 0.0571], ["Ga", 0.6678, 0.6671, 0.0574], ["Ga", 0.8333, 0.9997, 0.0565], ["Ga", 0.6668, 0.1664, 0.0571], ["Ga", 0.8336, 0.4997, 0.0568], ["Ga", 0.0018, 0.8336, 0.0563], ["Ga", 0.0011, 0.3331, 0.0569], ["N", 0.0, 0.5, 0.0708], ["N", 0.1667, 0.8333, 0.0708], ["N", 0.0, 0.0, 0.0708], ["N", 0.1667, 0.3333, 0.0708], ["N", 0.3333, 0.6667, 0.0708], ["N", 0.3333, 0.1667, 0.0708], ["N", 0.5, 0.5, 0.0708], ["N", 0.6667, 0.8333, 0.0708], ["N", 0.5, 0.0, 0.0708], ["N", 0.6667, 0.3333, 0.0708], ["N", 0.8333, 0.6667, 0.0708], ["N", 0.8333, 0.1667, 0.0708], ["Ga", 0.0, 0.5, 0.1136], ["Ga", 0.1667, 0.8333, 0.1136], ["Ga", 0.0, 0.0, 0.1136], ["Ga", 0.1667, 0.3333, 0.1136], ["Ga", 0.3333, 0.6667, 0.1136], ["Ga", 0.3333, 0.1667, 0.1136], ["Ga", 0.5, 0.5, 0.1136], ["Ga", 0.6667, 0.8333, 0.1136], ["Ga", 0.5, 0.0, 0.1136], ["Ga", 0.6667, 0.3333, 0.1136], ["Ga", 0.8333, 0.6667, 0.1136], ["Ga", 0.8333, 0.1667, 0.1136], ["N", 0.1667, 0.6667, 0.1276], ["N", 0.3333, 1.0, 0.1276], ["N", 0.1667, 0.1667, 0.1276], ["N", 0.3333, 0.5, 0.1276], ["N", 0.5, 0.8333, 0.1276], ["N", 0.5, 0.3333, 0.1276], ["N", 0.6667, 0.6667, 0.1276], ["N", 0.8333, 1.0, 0.1276], ["N", 0.6667, 0.1667, 0.1276], ["N", 0.8333, 0.5, 0.1276], ["N", 0.0, 0.8333, 0.1276], ["N", 1.0, 0.3333, 0.1276], ["Ga", 0.1667, 0.6667, 0.1704], ["Ga", 0.3333, 1.0, 0.1704], ["Ga", 0.1667, 0.1667, 0.1704], ["Ga", 0.3333, 0.5, 0.1704], ["Ga", 0.5, 0.8333, 0.1704], ["Ga", 0.5, 0.3333, 0.1704], ["Ga", 0.6667, 0.6667, 0.1704], ["Ga", 0.8333, 1.0, 0.1704], ["Ga", 0.6667, 0.1667, 0.1704], ["Ga", 0.8333, 0.5, 0.1704], ["Ga", 0.0, 0.8333, 0.1704], ["Ga", 1.0, 0.3333, 0.1704], ["N", 0.0, 0.5, 0.1844], ["N", 0.1667, 0.8333, 0.1844], ["N", 0.0, 0.0, 0.1844], ["N", 0.1667, 0.3333, 0.1844], ["N", 0.3333, 0.6667, 0.1844], ["N", 0.3333, 0.1667, 0.1844], ["N", 0.5, 0.5, 0.1844], ["N", 0.6667, 0.8333, 0.1844], ["N", 0.5, 0.0, 0.1844], ["N", 0.6667, 0.3333, 0.1844], ["N", 0.8333, 0.6667, 0.1844], ["N", 0.8333, 0.1667, 0.1844], ["Ga", 0.0, 0.5, 0.2272], ["Ga", 0.1667, 0.8333, 0.2272], ["Ga", 0.0, 0.0, 0.2272], ["Ga", 0.1667, 0.3333, 0.2272], ["Ga", 0.3333, 0.6667, 0.2272], ["Ga", 0.3333, 0.1667, 0.2272], ["Ga", 0.5, 0.5, 0.2272], ["Ga", 0.6667, 0.8333, 0.2272], ["Ga", 0.5, 0.0, 0.2272], ["Ga", 0.6667, 0.3333, 0.2272], ["Ga", 0.8333, 0.6667, 0.2272], ["Ga", 0.8333, 0.1667, 0.2272], ["N", 0.1667, 0.6667, 0.2412], ["N", 0.3333, 1.0, 0.2412], ["N", 0.1667, 0.1667, 0.2412], ["N", 0.3333, 0.5, 0.2412], ["N", 0.5, 0.8333, 0.2412], ["N", 0.5, 0.3333, 0.2412], ["N", 0.6667, 0.6667, 0.2412], ["N", 0.8333, 1.0, 0.2412], ["N", 0.6667, 0.1667, 0.2412], ["N", 0.8333, 0.5, 0.2412], ["N", 0.0, 0.8333, 0.2412], ["N", 1.0, 0.3333, 0.2412], ["H", 0.3333, 1.0, 0.2635], ["H", 0.1667, 0.1667, 0.2635], ["H", 0.3333, 0.5, 0.2635], ["H", 0.5, 0.8333, 0.2635], ["H", 0.6667, 0.6667, 0.2635], ["H", 0.6667, 0.1667, 0.2635], ["H", 0.8333, 0.5, 0.2635], ["H", 0.0, 0.8333, 0.2635], ["H", 1.0, 0.3333, 0.2635], ["Al", 0.3144, 0.1583, 0.9073], ["O", 0.9677, 0.9798, 0.7545], ["O", 0.3533, 0.7825, 0.9184], ["O", 0.8376, 0.8212, 0.909], ["Al", 0.6101, 0.0085, 0.7342], ["Al", 0.6198, 0.4176, 0.8847], ["Al", 0.5079, 0.6323, 0.9457], ["O", 0.6922, 0.4385, 0.7064], ["O", 0.1755, 0.8741, 0.8365], ["Al", 0.4372, 0.0435, 0.771], ["O", 0.2934, 0.1709, 0.6495], ["O", 0.4039, 0.1619, 0.752], ["O", 0.7119, 0.9261, 0.7389], ["O", 0.47, 0.4658, 0.6493], ["O", 0.0905, 0.5539, 0.7581], ["O", 0.772, 0.616, 0.6529], ["O", 0.2723, 0.7294, 0.8016], ["Al", 0.8242, 0.8102, 0.8367], ["Al", 0.5286, 0.8678, 0.6657], ["Al", 0.5237, 0.621, 0.8739], ["O", 0.4131, 0.5536, 0.8083], ["O", 0.676, 0.5115, 0.7995], ["O", 0.1944, 0.0947, 0.7913], ["O", 0.625, 0.7773, 0.784], ["O", 0.1498, 0.154, 0.905], ["O", 0.7535, 0.7009, 0.7474], ["O", 0.3727, 0.8814, 0.8639], ["O", 0.663, 0.7912, 0.9591], ["O", 0.3928, 0.3513, 0.6994], ["Al", 0.4232, 0.7818, 0.8843], ["O", 0.0751, 0.7812, 0.8904], ["O", 0.7689, 0.2908, 0.8087], ["O", 0.5096, 0.868, 0.7031], ["O", 0.5987, 0.8251, 0.8841], ["Ta", 0.7899, 0.2426, 0.8817], ["O", 0.1796, 0.8474, 0.655], ["O", 0.1922, 0.4349, 0.7086], ["O", 0.9672, 0.6035, 0.8075], ["O", 0.015, 0.3059, 0.8719], ["O", 0.6457, 0.1163, 0.9067], ["Al", 0.0328, 0.6914, 0.8442], ["O", 0.1487, 0.1775, 0.8442], ["O", 0.408, 0.3121, 0.8105], ["O", 0.345, 0.1976, 0.9576], ["O", 0.7682, 0.4342, 0.7575], ["Al", 0.1104, 0.6796, 0.7827], ["O", 0.6565, 0.1676, 0.7107], ["O", 0.5269, 0.0301, 0.9589], ["O", 0.8358, 0.2096, 0.9619], ["O", 0.3475, 0.6063, 0.8702], ["Al", 0.7714, 0.351, 0.7235], ["O", 0.8954, 0.091, 0.9069], ["O", 0.2069, 0.6862, 0.7053], ["O", 0.884, 0.1805, 0.6536], ["Al", 0.1509, 0.4952, 0.877], ["O", 0.818, 0.0543, 0.7935], ["O", 0.1462, 0.5011, 0.9161], ["O", 0.2343, 0.8039, 0.9622], ["O", 0.2385, 0.2597, 0.7436], ["O", 0.5161, 0.4922, 0.9635], ["Al", 0.3143, 0.328, 0.6649], ["O", 0.1697, 0.3405, 0.6539], ["Ta", 0.2799, 0.1404, 0.8295], ["Al", 0.1943, 0.6961, 0.6671], ["O", 0.3594, 0.6337, 0.9617], ["Al", 0.0317, 0.1282, 0.9342], ["Al", 0.0992, 0.5141, 0.7233], ["Al", 0.688, 0.1901, 0.9426], ["O", 0.6458, 0.3142, 0.9597], ["Al", 0.8805, 0.0203, 0.6696], ["O", 0.7004, 0.3311, 0.8669], ["O", 0.6909, 0.8893, 0.6529], ["O", 0.5319, 0.022, 0.6531], ["Al", 0.3374, 0.4392, 0.7307], ["Ta", 0.4407, 0.7095, 0.7892], ["O", 0.8617, 0.8974, 0.6978], ["Al", 0.5444, 0.5118, 0.8229], ["Al", 0.7998, 0.9023, 0.7736], ["O", 0.4038, 0.0522, 0.8086], ["O", 0.4194, 0.8966, 0.7505], ["O", 0.6408, 0.6924, 0.8409], ["Ta", 0.695, 0.0956, 0.8097], ["O", 0.1546, 0.045, 0.7056], ["O", 0.3176, 0.1025, 0.8685], ["O", 0.3059, 0.999, 0.915], ["Al", 0.0537, 0.9292, 0.7805], ["Al", 0.3486, 0.2673, 0.7728], ["O", 0.3802, 0.6293, 0.7467], ["O", 0.0847, 0.5796, 0.8573], ["Al", 0.0034, 0.3734, 0.941], ["Al", 0.8286, 0.8123, 0.947], ["Al", 0.6655, 0.5293, 0.7601], ["O", 0.0654, 0.5321, 0.6539], ["O", 0.4858, 0.3055, 0.9101], ["Al", 0.7777, 0.9244, 0.8904], ["O", 0.9687, 0.9836, 0.9584], ["Al", 0.0274, 0.1468, 0.8731], ["Al", 0.2203, 0.6435, 0.9421], ["O", 0.5153, 0.5878, 0.911], ["O", 0.3828, 0.0927, 0.6919], ["Al", 0.3704, 0.926, 0.9391], ["O", 0.6219, 0.1039, 0.768], ["O", 0.0179, 0.9982, 0.6519], ["O", 0.9812, 0.156, 0.6984], ["O", 0.0973, 0.2838, 0.9558], ["Al", 0.8061, 0.4553, 0.797], ["O", 0.6007, 0.6422, 0.6972], ["O", 0.362, 0.729, 0.6523], ["O", 0.8955, 0.858, 0.8015], ["Al", 0.364, 0.7592, 0.7258], ["Al", 0.5092, 0.3433, 0.9477], ["Al", 0.0019, 0.0357, 0.7192], ["O", 0.4791, 0.4424, 0.7551], ["Al", 0.3459, 0.8828, 0.8254], ["Al", 0.1986, 0.0108, 0.6707], ["O", 0.5173, 0.8994, 0.8125], ["Al", 0.324, 0.1754, 0.719], ["O", 0.6164, 0.3109, 0.6557], ["O", 0.5178, 0.456, 0.8602], ["Ta", 0.626, 0.5079, 0.6778], ["Al", 0.8932, 0.706, 0.8929], ["Al", 0.7191, 0.7853, 0.7195], ["O", 0.8571, 0.6873, 0.9613], ["O", 0.8839, 0.706, 0.8532], ["Al", 0.5522, 0.1564, 0.6784], ["O", 0.1304, 0.8356, 0.7696], ["O", 0.0602, 0.5213, 0.9637], ["O", 0.8635, 0.3432, 0.9178], ["O", 0.7383, 0.1035, 0.8507], ["O", 0.937, 0.3906, 0.7072], ["O", 0.7582, 0.5472, 0.9028], ["Al", 0.0299, 0.3183, 0.6815], ["O", 0.8876, 0.9661, 0.8592], ["Al", 0.2391, 0.9134, 0.8789]]}, "structure_after_r2scan": {"lattice_angstrom": [[9.567, 5.524, 0.0], [-9.567, 5.524, 0.0], [0.0, 0.0, 45.717]], "sites_fractional": [["Ga", 0.0046, 0.5063, 0.6152], ["Ga", 0.1667, 0.838, 0.6131], ["Ga", 0.0045, 0.004, 0.6126], ["Ga", 0.1599, 0.3356, 0.6132], ["Ga", 0.3364, 0.6744, 0.6123], ["Ga", 0.3312, 0.1728, 0.6106], ["Ga", 0.4969, 0.5017, 0.6101], ["Ga", 0.6734, 0.843, 0.613], ["Ga", 0.504, 0.0085, 0.6127], ["Ga", 0.6615, 0.3324, 0.6161], ["Ga", 0.8283, 0.6643, 0.6147], ["Ga", 0.8386, 0.1724, 0.615], ["N", 0.1696, 0.6742, 0.5993], ["N", 0.3343, 0.0048, 0.5998], ["N", 0.1647, 0.1727, 0.5977], ["N", 0.3295, 0.5042, 0.5994], ["N", 0.5046, 0.8407, 0.5993], ["N", 0.5011, 0.336, 0.5982], ["N", 0.6657, 0.6716, 0.5998], ["N", 0.8382, 0.0061, 0.5991], ["N", 0.6717, 0.1729, 0.6003], ["N", 0.8321, 0.4989, 0.6015], ["N", 0.9967, 0.8305, 0.6001], ["N", 0.9991, 0.3399, 0.5994], ["Ga", 0.1665, 0.6672, 0.5568], ["Ga", 0.3335, 0.0001, 0.5567], ["Ga", 0.1658, 0.1676, 0.556], ["Ga", 0.3318, 0.5001, 0.5566], ["Ga", 0.501, 0.8344, 0.5567], ["Ga", 0.5011, 0.3333, 0.5562], ["Ga", 0.6675, 0.6681, 0.5568], ["Ga", 0.8343, 0.0014, 0.5569], ["Ga", 0.6684, 0.1685, 0.5574], ["Ga", 0.8332, 0.4992, 0.5581], ["Ga", 0.9992, 0.8325, 0.5571], ["Ga", 0.9997, 0.3341, 0.5571], ["N", 0.0, 0.5, 0.5429], ["N", 0.1667, 0.8333, 0.5429], ["N", 0.0, 0.0, 0.5429], ["N", 0.1667, 0.3333, 0.5429], ["N", 0.3333, 0.6667, 0.5429], ["N", 0.3333, 0.1667, 0.5429], ["N", 0.5, 0.5, 0.5429], ["N", 0.6667, 0.8333, 0.5429], ["N", 0.5, 0.0, 0.5429], ["N", 0.6667, 0.3333, 0.5429], ["N", 0.8333, 0.6667, 0.5429], ["N", 0.8333, 0.1667, 0.5429], ["Ga", 0.0, 0.5, 0.5001], ["Ga", 0.1667, 0.8333, 0.5001], ["Ga", 0.0, 0.0, 0.5001], ["Ga", 0.1667, 0.3333, 0.5001], ["Ga", 0.3333, 0.6667, 0.5001], ["Ga", 0.3333, 0.1667, 0.5001], ["Ga", 0.5, 0.5, 0.5001], ["Ga", 0.6667, 0.8333, 0.5001], ["Ga", 0.5, 0.0, 0.5001], ["Ga", 0.6667, 0.3333, 0.5001], ["Ga", 0.8333, 0.6667, 0.5001], ["Ga", 0.8333, 0.1667, 0.5001], ["N", 0.1667, 0.6667, 0.4861], ["N", 0.3333, 1.0, 0.4861], ["N", 0.1667, 0.1667, 0.4861], ["N", 0.3333, 0.5, 0.4861], ["N", 0.5, 0.8333, 0.4861], ["N", 0.5, 0.3333, 0.4861], ["N", 0.6667, 0.6667, 0.4861], ["N", 0.8333, 1.0, 0.4861], ["N", 0.6667, 0.1667, 0.4861], ["N", 0.8333, 0.5, 0.4861], ["N", 0.0, 0.8333, 0.4861], ["N", 1.0, 0.3333, 0.4861], ["Ga", 0.1667, 0.6667, 0.4433], ["Ga", 0.3333, 1.0, 0.4433], ["Ga", 0.1667, 0.1667, 0.4433], ["Ga", 0.3333, 0.5, 0.4433], ["Ga", 0.5, 0.8333, 0.4433], ["Ga", 0.5, 0.3333, 0.4433], ["Ga", 0.6667, 0.6667, 0.4433], ["Ga", 0.8333, 1.0, 0.4433], ["Ga", 0.6667, 0.1667, 0.4433], ["Ga", 0.8333, 0.5, 0.4433], ["Ga", 0.0, 0.8333, 0.4433], ["Ga", 1.0, 0.3333, 0.4433], ["N", 0.0, 0.5, 0.4293], ["N", 0.1667, 0.8333, 0.4293], ["N", 0.0, 0.0, 0.4293], ["N", 0.1667, 0.3333, 0.4293], ["N", 0.3333, 0.6667, 0.4293], ["N", 0.3333, 0.1667, 0.4293], ["N", 0.5, 0.5, 0.4293], ["N", 0.6667, 0.8333, 0.4293], ["N", 0.5, 0.0, 0.4293], ["N", 0.6667, 0.3333, 0.4293], ["N", 0.8333, 0.6667, 0.4293], ["N", 0.8333, 0.1667, 0.4293], ["Ga", 0.0, 0.5, 0.3865], ["Ga", 0.1667, 0.8333, 0.3865], ["Ga", 0.0, 0.0, 0.3865], ["Ga", 0.1667, 0.3333, 0.3865], ["Ga", 0.3333, 0.6667, 0.3865], ["Ga", 0.3333, 0.1667, 0.3865], ["Ga", 0.5, 0.5, 0.3865], ["Ga", 0.6667, 0.8333, 0.3865], ["Ga", 0.5, 0.0, 0.3865], ["Ga", 0.6667, 0.3333, 0.3865], ["Ga", 0.8333, 0.6667, 0.3865], ["Ga", 0.8333, 0.1667, 0.3865], ["N", 0.1667, 0.6667, 0.3725], ["N", 0.3333, 1.0, 0.3725], ["N", 0.1667, 0.1667, 0.3725], ["N", 0.3333, 0.5, 0.3725], ["N", 0.5, 0.8333, 0.3725], ["N", 0.5, 0.3333, 0.3725], ["N", 0.6667, 0.6667, 0.3725], ["N", 0.8333, 1.0, 0.3725], ["N", 0.6667, 0.1667, 0.3725], ["N", 0.8333, 0.5, 0.3725], ["N", 0.0, 0.8333, 0.3725], ["N", 1.0, 0.3333, 0.3725], ["H", 0.3333, 1.0, 0.3502], ["H", 0.1667, 0.1667, 0.3502], ["H", 0.3333, 0.5, 0.3502], ["H", 0.5, 0.8333, 0.3502], ["H", 0.6667, 0.6667, 0.3502], ["H", 0.6667, 0.1667, 0.3502], ["H", 0.8333, 0.5, 0.3502], ["H", 0.0, 0.8333, 0.3502], ["H", 1.0, 0.3333, 0.3502], ["Ga", 0.0046, 0.5, 0.0023], ["Ga", 0.1724, 0.8255, 0.9995], ["Ga", 0.9971, 0.9929, 0.9997], ["Ga", 0.1568, 0.3234, 0.9968], ["Ga", 0.3336, 0.6585, 0.0016], ["Ga", 0.3308, 0.1643, 0.9982], ["Ga", 0.4999, 0.4936, 0.0038], ["Ga", 0.6633, 0.8258, 0.0002], ["Ga", 0.502, 0.0006, 0.9998], ["Ga", 0.6666, 0.329, 0.0006], ["Ga", 0.835, 0.6622, 0.0001], ["Ga", 0.8329, 0.1668, 0.0009], ["N", 0.1712, 0.6637, 0.0162], ["N", 0.3337, 0.9995, 0.013], ["N", 0.1626, 0.1619, 0.0124], ["N", 0.3267, 0.4869, 0.0142], ["N", 0.4997, 0.8312, 0.0134], ["N", 0.4992, 0.326, 0.0149], ["N", 0.6675, 0.6634, 0.0155], ["N", 0.8303, 0.9956, 0.0132], ["N", 0.6657, 0.1637, 0.015], ["N", 0.8338, 0.4954, 0.0139], ["N", 0.0065, 0.8317, 0.0135], ["N", 0.0006, 0.3299, 0.0149], ["Ga", 0.1674, 0.667, 0.0577], ["Ga", 0.3333, 0.0003, 0.0559], ["Ga", 0.1665, 0.1669, 0.0557], ["Ga", 0.331, 0.4973, 0.0567], ["Ga", 0.5002, 0.8336, 0.0565], ["Ga", 0.4997, 0.3315, 0.0571], ["Ga", 0.6675, 0.6669, 0.0573], ["Ga", 0.8329, 0.9995, 0.0563], ["Ga", 0.6664, 0.1664, 0.0571], ["Ga", 0.8331, 0.4995, 0.0567], ["Ga", 0.0016, 0.8335, 0.0563], ["Ga", 0.001, 0.333, 0.0569], ["N", 0.0, 0.5, 0.0708], ["N", 0.1667, 0.8333, 0.0708], ["N", 0.0, 0.0, 0.0708], ["N", 0.1667, 0.3333, 0.0708], ["N", 0.3333, 0.6667, 0.0708], ["N", 0.3333, 0.1667, 0.0708], ["N", 0.5, 0.5, 0.0708], ["N", 0.6667, 0.8333, 0.0708], ["N", 0.5, 0.0, 0.0708], ["N", 0.6667, 0.3333, 0.0708], ["N", 0.8333, 0.6667, 0.0708], ["N", 0.8333, 0.1667, 0.0708], ["Ga", 0.0, 0.5, 0.1136], ["Ga", 0.1667, 0.8333, 0.1136], ["Ga", 0.0, 0.0, 0.1136], ["Ga", 0.1667, 0.3333, 0.1136], ["Ga", 0.3333, 0.6667, 0.1136], ["Ga", 0.3333, 0.1667, 0.1136], ["Ga", 0.5, 0.5, 0.1136], ["Ga", 0.6667, 0.8333, 0.1136], ["Ga", 0.5, 0.0, 0.1136], ["Ga", 0.6667, 0.3333, 0.1136], ["Ga", 0.8333, 0.6667, 0.1136], ["Ga", 0.8333, 0.1667, 0.1136], ["N", 0.1667, 0.6667, 0.1276], ["N", 0.3333, 1.0, 0.1276], ["N", 0.1667, 0.1667, 0.1276], ["N", 0.3333, 0.5, 0.1276], ["N", 0.5, 0.8333, 0.1276], ["N", 0.5, 0.3333, 0.1276], ["N", 0.6667, 0.6667, 0.1276], ["N", 0.8333, 1.0, 0.1276], ["N", 0.6667, 0.1667, 0.1276], ["N", 0.8333, 0.5, 0.1276], ["N", 0.0, 0.8333, 0.1276], ["N", 1.0, 0.3333, 0.1276], ["Ga", 0.1667, 0.6667, 0.1704], ["Ga", 0.3333, 1.0, 0.1704], ["Ga", 0.1667, 0.1667, 0.1704], ["Ga", 0.3333, 0.5, 0.1704], ["Ga", 0.5, 0.8333, 0.1704], ["Ga", 0.5, 0.3333, 0.1704], ["Ga", 0.6667, 0.6667, 0.1704], ["Ga", 0.8333, 1.0, 0.1704], ["Ga", 0.6667, 0.1667, 0.1704], ["Ga", 0.8333, 0.5, 0.1704], ["Ga", 0.0, 0.8333, 0.1704], ["Ga", 1.0, 0.3333, 0.1704], ["N", 0.0, 0.5, 0.1844], ["N", 0.1667, 0.8333, 0.1844], ["N", 0.0, 0.0, 0.1844], ["N", 0.1667, 0.3333, 0.1844], ["N", 0.3333, 0.6667, 0.1844], ["N", 0.3333, 0.1667, 0.1844], ["N", 0.5, 0.5, 0.1844], ["N", 0.6667, 0.8333, 0.1844], ["N", 0.5, 0.0, 0.1844], ["N", 0.6667, 0.3333, 0.1844], ["N", 0.8333, 0.6667, 0.1844], ["N", 0.8333, 0.1667, 0.1844], ["Ga", 0.0, 0.5, 0.2272], ["Ga", 0.1667, 0.8333, 0.2272], ["Ga", 0.0, 0.0, 0.2272], ["Ga", 0.1667, 0.3333, 0.2272], ["Ga", 0.3333, 0.6667, 0.2272], ["Ga", 0.3333, 0.1667, 0.2272], ["Ga", 0.5, 0.5, 0.2272], ["Ga", 0.6667, 0.8333, 0.2272], ["Ga", 0.5, 0.0, 0.2272], ["Ga", 0.6667, 0.3333, 0.2272], ["Ga", 0.8333, 0.6667, 0.2272], ["Ga", 0.8333, 0.1667, 0.2272], ["N", 0.1667, 0.6667, 0.2412], ["N", 0.3333, 1.0, 0.2412], ["N", 0.1667, 0.1667, 0.2412], ["N", 0.3333, 0.5, 0.2412], ["N", 0.5, 0.8333, 0.2412], ["N", 0.5, 0.3333, 0.2412], ["N", 0.6667, 0.6667, 0.2412], ["N", 0.8333, 1.0, 0.2412], ["N", 0.6667, 0.1667, 0.2412], ["N", 0.8333, 0.5, 0.2412], ["N", 0.0, 0.8333, 0.2412], ["N", 1.0, 0.3333, 0.2412], ["H", 0.3333, 1.0, 0.2635], ["H", 0.1667, 0.1667, 0.2635], ["H", 0.3333, 0.5, 0.2635], ["H", 0.5, 0.8333, 0.2635], ["H", 0.6667, 0.6667, 0.2635], ["H", 0.6667, 0.1667, 0.2635], ["H", 0.8333, 0.5, 0.2635], ["H", 0.0, 0.8333, 0.2635], ["H", 1.0, 0.3333, 0.2635], ["Al", 0.3055, 0.1512, 0.9065], ["O", 0.9562, 0.9712, 0.7551], ["O", 0.347, 0.7777, 0.9188], ["O", 0.8244, 0.8121, 0.909], ["Al", 0.5986, 0.9998, 0.7347], ["Al", 0.6099, 0.4119, 0.8846], ["Al", 0.5001, 0.627, 0.9456], ["O", 0.6834, 0.4308, 0.7061], ["O", 0.1582, 0.8545, 0.8377], ["Al", 0.4228, 0.0316, 0.7716], ["O", 0.2868, 0.167, 0.6498], ["O", 0.3902, 0.151, 0.7527], ["O", 0.7002, 0.9167, 0.7392], ["O", 0.4632, 0.4606, 0.6496], ["O", 0.0779, 0.5462, 0.7575], ["O", 0.7683, 0.613, 0.6531], ["O", 0.2583, 0.7182, 0.802], ["Al", 0.8148, 0.8013, 0.8375], ["Al", 0.5216, 0.8633, 0.6662], ["Al", 0.5116, 0.6135, 0.8742], ["O", 0.4012, 0.5457, 0.809], ["O", 0.6654, 0.5039, 0.7996], ["O", 0.1806, 0.0871, 0.7925], ["O", 0.6114, 0.7686, 0.7845], ["O", 0.1422, 0.1491, 0.9052], ["O", 0.7425, 0.6937, 0.7481], ["O", 0.3608, 0.874, 0.8643], ["O", 0.6555, 0.7858, 0.9594], ["O", 0.3812, 0.3437, 0.6999], ["Al", 0.4137, 0.7763, 0.8844], ["O", 0.0647, 0.7789, 0.8946], ["O", 0.7542, 0.2802, 0.8091], ["O", 0.5, 0.8621, 0.7034], ["O", 0.5885, 0.8179, 0.8842], ["Ta", 0.7812, 0.238, 0.8814], ["O", 0.1765, 0.8463, 0.6552], ["O", 0.1791, 0.4243, 0.709], ["O", 0.9539, 0.59, 0.8069], ["O", 0.0045, 0.2985, 0.8725], ["O", 0.6382, 0.1117, 0.9067], ["Al", 0.0157, 0.6747, 0.8428], ["O", 0.1415, 0.1775, 0.8449], ["O", 0.4005, 0.3083, 0.8103], ["O", 0.3401, 0.1946, 0.9584], ["O", 0.7544, 0.4243, 0.7574], ["Al", 0.0983, 0.6704, 0.7822], ["O", 0.6468, 0.1601, 0.711], ["O", 0.5221, 0.0271, 0.959], ["O", 0.8301, 0.2096, 0.9623], ["O", 0.3358, 0.6, 0.8704], ["Al", 0.7616, 0.3431, 0.7235], ["O", 0.8872, 0.0834, 0.9074], ["O", 0.1989, 0.6789, 0.7051], ["O", 0.8773, 0.1741, 0.6542], ["Al", 0.1398, 0.4881, 0.8775], ["O", 0.8049, 0.0435, 0.7943], ["O", 0.1377, 0.4956, 0.9164], ["O", 0.2312, 0.8016, 0.9627], ["O", 0.2268, 0.2502, 0.7441], ["O", 0.5102, 0.4883, 0.9636], ["Al", 0.307, 0.3238, 0.6652], ["O", 0.1618, 0.3358, 0.6544], ["Ta", 0.2712, 0.1394, 0.8297], ["Al", 0.1882, 0.6937, 0.6672], ["O", 0.3522, 0.6286, 0.9619], ["Al", 0.0249, 0.1233, 0.9344], ["Al", 0.0882, 0.5069, 0.7227], ["Al", 0.6833, 0.1886, 0.9422], ["O", 0.6385, 0.3104, 0.9597], ["Al", 0.8716, 0.012, 0.67], ["O", 0.69, 0.3254, 0.8668], ["O", 0.6839, 0.8846, 0.6534], ["O", 0.5252, 0.0174, 0.6535], ["Al", 0.3249, 0.4291, 0.7308], ["Ta", 0.427, 0.6993, 0.7893], ["O", 0.8529, 0.888, 0.6982], ["Al", 0.5351, 0.5064, 0.823], ["Al", 0.7868, 0.8924, 0.7741], ["O", 0.3864, 0.0407, 0.8091], ["O", 0.4062, 0.8852, 0.7509], ["O", 0.6313, 0.6843, 0.8413], ["Ta", 0.6818, 0.0849, 0.8102], ["O", 0.1451, 0.0367, 0.7059], ["O", 0.3017, 0.0904, 0.8681], ["O", 0.3006, 0.9951, 0.9149], ["Al", 0.0412, 0.9209, 0.7812], ["Al", 0.3396, 0.261, 0.7729], ["O", 0.368, 0.6185, 0.7466], ["O", 0.0656, 0.5684, 0.8591], ["Al", 0.995, 0.369, 0.9411], ["Al", 0.8212, 0.808, 0.9469], ["Al", 0.6539, 0.5215, 0.7603], ["O", 0.0567, 0.5343, 0.6537], ["O", 0.4758, 0.2983, 0.9098], ["Al", 0.7679, 0.9177, 0.8905], ["O", 0.9609, 0.9793, 0.9587], ["Al", 0.0175, 0.1399, 0.8736], ["Al", 0.2132, 0.6394, 0.9422], ["O", 0.5033, 0.5794, 0.911], ["O", 0.3753, 0.0886, 0.6922], ["Al", 0.3655, 0.9229, 0.939], ["O", 0.6076, 0.0929, 0.7684], ["O", 0.0107, 0.9938, 0.6523], ["O", 0.9692, 0.1451, 0.6993], ["O", 0.0893, 0.2787, 0.9561], ["Al", 0.7913, 0.4429, 0.7966], ["O", 0.5937, 0.6362, 0.6971], ["O", 0.3558, 0.7249, 0.6525], ["O", 0.8835, 0.8483, 0.8021], ["Al", 0.3547, 0.7501, 0.7259], ["Al", 0.5018, 0.3393, 0.9473], ["Al", 0.9919, 0.0254, 0.7197], ["O", 0.4682, 0.4338, 0.7551], ["Al", 0.33, 0.8716, 0.826], ["Al", 0.1938, 0.0075, 0.6711], ["O", 0.5029, 0.8904, 0.8129], ["Al", 0.3136, 0.1677, 0.7195], ["O", 0.6087, 0.3051, 0.6556], ["O", 0.5052, 0.4476, 0.8602], ["Ta", 0.6211, 0.5037, 0.6775], ["Al", 0.884, 0.6972, 0.894], ["Al", 0.7102, 0.7777, 0.7199], ["O", 0.8513, 0.6846, 0.9616], ["O", 0.8751, 0.6976, 0.8542], ["Al", 0.5443, 0.1517, 0.6787], ["O", 0.1184, 0.8278, 0.7704], ["O", 0.0542, 0.5175, 0.9639], ["O", 0.8542, 0.337, 0.9177], ["O", 0.7268, 0.0943, 0.8512], ["O", 0.9261, 0.3817, 0.7068], ["O", 0.7463, 0.5388, 0.9035], ["Al", 0.019, 0.3063, 0.6824], ["O", 0.8794, 0.9589, 0.8594], ["Al", 0.223, 0.9008, 0.8793]]}, "definitions": "The barrier for holes is the channel's valence edge less the insulator's, and that for electrons is the insulator's conduction edge less the channel's. By our own rule, the glass's valence edge passes over one filled level for every 20 anions, which in oxides usually puts it 0.2 to 0.7 eV under the highest, and with nitrogen can put it further. Its conduction edge passes over up to as many empty levels that are spread over fewer than ten atoms.", "run_times": ["r²SCAN and HSE06 on the channel's crystal (4 atoms): 11 s on 16 vCPUs (Intel Xeon).", "melt, quench and vibrations of the glass with PET-MAD, 6 runs (120 atoms): 1,662 to 2,682 s each on 4 vCPUs (AMD EPYC).", "r²SCAN relaxation of the glass in the DFT code, 6 runs (120 atoms): 97 to 299 s each on 16 vCPUs (AMD EPYC, Intel Xeon).", "levels of the glass in the DFT code, once with HSE06 and twice with dielectric-dependent PBE0, 6 runs (120 atoms): 149 to 371 s each on 16 vCPUs (AMD EPYC, Intel Xeon).", "melt and quench of the insulator on the channel with PET-MAD, 10 runs (302 atoms): 1,329 to 1,986 s each on 16 vCPUs (AMD EPYC).", "r²SCAN relaxation of the stack in the DFT code, 10 runs (392 atoms): 284 to 686 s each on 16 vCPUs (AMD EPYC, Intel Xeon)."]}